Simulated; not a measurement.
{"formula": "BaZn2As2", "space_group": "Fddd", "property": "refractive index and optical absorption", "method": {"name": "r²SCAN+rVV10 by independent particles, moved to HSE06's gap, without excitons, local fields, phonons or spin–orbit coupling", "program": "dft", "known_error": "In our tests on 54 crystals with direct gaps over 1.2 eV, it missed the refractive index measured below the gap by 3% on average, while Abbe numbers were about a quarter too high, and absorption near the edge was often only half the measured."}, "caution": "Some of these results are doubtful; see the notes after them.", "values": {"refractive_index_at_long_wavelengths": 3.42, "electronic_permittivity": 11.7, "refractive_index_at_589_nm": 4.49, "refractive_index_at_589_nm_by_polarisation": {"along a": 4.49, "along b": 4.26, "along c": 4.73}, "birefringence_at_long_wavelengths": 0.221, "birefringence_at_589_nm": 0.469, "abbe_number": null, "onset_of_direct_absorption_at_1_per_μm_eV": 1.64, "onset_above_band_gap_eV": 0.92, "onset_of_direct_absorption_at_10_per_μm_eV": 1.98, "direct_absorption_at_589_nm_per_μm": 19, "efficiency_of_an_ideal_solar_cell_0.5_μm_thick_by_direct_absorption_percent": 13.7}, "structure": {"origin_choice": 2, "cell": {"a": 8.235, "b": 10.699, "c": 10.869}, "sites": [["Ba", "8a", 0.125, 0.125, 0.125], ["Zn", "16f", 0.125, 0.4958, 0.125], ["As", "16g", 0.125, 0.125, 0.4287]], "relaxed_in": "r²SCAN+rVV10", "starting_structure": "a calculated one from the Alexandria database"}, "ground_state": {"method": "r²SCAN+rVV10", "program": "dft", "energy_above_hull_meV_per_atom": 59, "magnetic_order": "none"}, "notes_on_the_results": {"notes": ["Every transition is moved up by 0.30 eV, which makes the least direct gap 0.72 eV, as in HSE06. That is also its band gap.", "The transition across r²SCAN+rVV10's least direct gap, at Γ, is forbidden or nearly so: its Kane energy 2|p|²/m is under 0.01 eV. The first transition at that point whose mean Kane energy is 1 eV or more lies 0.96 eV higher.", "Direct absorption that is under 1 per μm, but can still matter in a thick piece, begins at the least direct gap of 0.72 eV.", "Some polarisation reaches 1 per μm at 1.17 eV, and at 1.70 eV all of them do, a spread of 0.53 eV. By axis, it is first reached at 1.17 eV along a, 1.68 eV along b and 1.70 eV along c.", "Up to 8 eV, the mean ε₂, smoothed by 0.1 eV, has peaks of 16 at 3.2 eV and 15 at 4.7 eV.", "Light of 589 nm lies above the direct gap, so the index there is the real part of a complex one, which we haven't tested and which can change fast with the wavelength. The mean index doesn't rise from 656 nm to 486, where it is 4.37 and 4.12, so it has no Abbe number.", "Sunlight (AM1.5G) offers 59.6 mA/cm² above the band gap of 0.72 eV, of which a film 500 nm thick on a mirror, with no reflection at its front, absorbs 34.7. With only the radiative loss of a perfect absorber with that gap, a film's efficiency would be 13.7%.", "Spin–orbit coupling, which is left out, narrows the band gap by 0.06 eV, and may move the onsets by as much.", "The onsets share the error of HSE06's gap. In our tests on 27 semiconductors to which it gave under 1 eV, HSE06 missed the measured gap by 0.2 eV on average.", "The remaining notes are on the crystal's structure and ground state.", "The crystal lies 59 meV per atom above another structure of this formula, a measured one (COD 7221354) in space group Pnma.", "In r²SCAN+rVV10, a gap as narrow as this crystal's is often half the real one, or less."]}, "run_times": {"this_property": ["HSE06 single point with band energies (10 atoms, 4×4×4 k-mesh, bands at 1 k-point): 19 s on 16 vCPUs (AMD EPYC).", "r²SCAN+rVV10 single point with independent-particle optics (10 atoms, 192 k-points, 48-point k-mesh for the optics, 119 bands, k·p interpolation between the k-points): 74 s on 4 vCPUs (AMD EPYC).", "r²SCAN+rVV10 single point with independent-particle optics (10 atoms, 192 k-points, 1 k-point for the optics, 23 empty bands): 37 s on 4 vCPUs (AMD EPYC).", "Together these used 12 vCPU-minutes."]}}